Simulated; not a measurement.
{"formula": "KUVO6", "space_group": "P2_1/c", "property": "orbital make-up of the electronic states", "method": {"name": "r²SCAN, with Löwdin's projections of the states", "program": "our DFT code", "known_error": "In our tests on 61 crystals, our DFT code and VASP agreed within 0.05 eV on a centre and 1 point on a share nine times in ten, but another choice of orbitals often changes a share by 10 to 60% of itself, and typically moves a centre by 0.1 eV, or by 0.3 for an early metal's d and 0.7 for a metal's p."}, "notes": ["Our DFT code projects the states on free atoms' orbitals, made orthogonal by Löwdin's method, and our own script averages over energy, so counts and shares are approximate.", "A shell's centre is the mean energy of the middle 80% of its filled states, over all its element's atoms, and its marks are the means around their 10% and 90% points. Its count includes its share of the bonds, so a formally empty shell has one too.", "What a shell has below the lowest energy that is counted, as in the 2s bands of N, O and F, is left out, so its count can be short.", "Energies are from the valence-band top, and states are counted down to −12 eV, or −17 for K 3p. A shell may have gaps between its marks, so its centre is a mean and needn't be a level. Weight in a distant band can pull a mark far out, and the centre too.", "In reality the 5f states of U are much changed by spin–orbit coupling and by correlation, which are left out, so their figures are only a rough guide.", "The shares of the highest filled and the lowest empty state are means over any states that are degenerate with them. Those within 0.3 eV can differ, since a flatter band nearby can outweigh that state.", "The rest of the states lies in shells that aren't named, such as most elements' outer s, or in no orbital, as between the atoms. Most metals' empty p shells aren't projected on, so their neighbours' counts and shares take in part of that weight.", "The d shell of U is wide enough to take in part of the neighbours' states, so its weight in the filled states can be too high.", "The remaining notes are on the crystal's structure and ground state.", "Where empty 5f levels set the gap, that in r²SCAN can be far narrower than a hybrid functional's, and we haven't tested it against measurement.", "With spin–orbit coupling a gap in r²SCAN is usually too narrow, so it needn't be nearer the real one than the gap without."], "caution": "The crystal's structure or ground state is in some doubt; see the notes after the results.", "structure": {"cell": {"a": 7.079, "b": 8.28, "c": 10.502, "beta": 102.88}, "sites": [["K", "4e", 0.0061, 0.1758, 0.3136], ["U", "4e", 0.4994, 0.5201, 0.683], ["V", "4e", 0.3808, 0.6446, 0.0167], ["O", "4e", 0.1542, 0.6204, 0.9505], ["O", "4e", 0.2484, 0.037, 0.1614], ["O", "4e", 0.2477, 0.0762, 0.7923], ["O", "4e", 0.3994, 0.7079, 0.1865], ["O", "4e", 0.4467, 0.6554, 0.4804], ["O", "4e", 0.5251, 0.5588, 0.9028]], "relaxed_in": "r²SCAN", "starting_structure": "a calculated one from the Materials Project"}, "values": {"filled_shells": {"K 3p": {"electrons_per_atom": 6.0, "centre_eV": -11.22, "lower_mark_eV": -11.5, "upper_mark_eV": -11.0}, "U 6d": {"electrons_per_atom": 1.6, "centre_eV": -3.24, "lower_mark_eV": -4.3, "upper_mark_eV": -2.1}, "U 5f": {"electrons_per_atom": 2.6, "centre_eV": -1.69, "lower_mark_eV": -3.3, "upper_mark_eV": -0.3}, "V 3d": {"electrons_per_atom": 2.9, "centre_eV": -3.3, "lower_mark_eV": -4.4, "upper_mark_eV": -1.9}, "O 2p": {"electrons_per_atom": 4.6, "centre_eV": -2.23, "lower_mark_eV": -4.0, "upper_mark_eV": -0.6}}, "shares_within_0.3_eV_of_the_valence_band_top_percent": {"O 2p": 72, "U 5f": 20, "V 3d": 1, "the rest": 8}, "shares_within_0.3_eV_of_the_conduction_band_bottom_percent": {"U 5f": 78, "V 3d": 16, "O 2p": 5, "the rest": 1}, "shares_of_the_highest_filled_state_percent": {"O 2p": 72, "U 5f": 19, "V 3d": 1, "the rest": 7}, "shares_of_the_lowest_empty_state_percent": {"U 5f": 58, "V 3d": 31, "O 2p": 9, "U 6d": 1, "the rest": 1}}, "ground_state": {"method": "r²SCAN", "program": "our DFT code", "energy_above_hull_meV_per_atom": 9, "magnetic_order": "none"}, "notes_on_the_results": {"notes": ["The highest energy at which K 3p holds most of the states is −10.90 eV, and the next band begins 6.10 eV above that.", "The remaining notes are on the crystal's structure and ground state.", "The crystal lies 9 meV per atom above another structure of this formula, one from the Materials Project in space group P2_1/c too but with its atoms arranged differently.", "The ground state's band edges weren't searched for again with spin–orbit coupling, so its gap with that may be too wide."]}, "run_times": {"this_property": ["Our DFT code, r²SCAN single point with density of states (36 atoms, 36 k-points, 336-point k-mesh for the density of states): 2.2 min on 16 vCPUs (Intel Xeon)."]}}